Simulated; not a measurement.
{"formula": "CeRhIn5", "space_group": "P4/mmm", "property": "magnetic moments under pressure", "method": {"name": "r²SCAN, from cells of slightly less and more volume with the shape and atoms relaxed, at 0 K", "program": "dft", "known_error": "In our tests of r²SCAN on three strongly magnetic metals, the net moment's fall with pressure was within 12% of the measured one in two of them, but three times too small in YFe₂, and in 29 crystals whose d ln m/d ln V was 1 or more, another meta-GGA found no magnetic order in half, and typically differed by a factor of two in the rest."}, "notes": ["The remaining notes are on the crystal's structure and ground state.", "r²SCAN leaves the 4f electron of trivalent Ce at the Fermi level, which can make an insulator a metal. A partly filled 4f shell has several states in r²SCAN, and a calculation can end in one that is up to 0.1 eV per atom above the lowest.", "r²SCAN can give a metal moments that are too large, or that the real one lacks, and can choose the wrong order."], "caution": "Some of these results are doubtful; see the notes after them.", "structure": {"cell": {"a": 4.686, "c": 7.53}, "sites": [["Ce", "1a", 0, 0, 0], ["Rh", "1b", 0, 0, 0.5], ["In", "1c", 0.5, 0.5, 0], ["In", "4i", 0, 0.5, 0.3051]], "relaxed_in": "r²SCAN", "starting_structure": "a calculated one from the Materials Project"}, "values": {"log_moment_slope_with_log_volume": 0.65, "hydrostatic_bulk_modulus_GPa": 73.6}, "measured": ["The measured bulk modulus is 82.5 GPa, an adiabatic modulus, at room temperature, by resonant ultrasound spectroscopy, on a single crystal (Kumar et al., arXiv:cond-mat/0209005, 2002).", "Crystals usually soften as they warm, so a modulus that is measured at room temperature tends to lie below the true one at 0 K.", "Measured: bulk modulus 78.4 GPa (tetragonal HoCoGa5 type, powder, 295 K, high-pressure x-ray diffraction).", "Measured: bulk modulus 82.5 GPa (tetragonal HoCoGa5 type, single crystal, 300 K, resonant ultrasound spectroscopy).", "Measured: bulk modulus 78.2 GPa (tetragonal HoCoGa5 type, powder, 10 K, high-pressure x-ray diffraction)."], "ground_state": {"method": "r²SCAN", "program": "dft", "energy_above_hull_meV_per_atom": 0, "magnetic_order": "antiferromagnetic"}, "notes_on_the_results": {"notes": ["With 2% less and more volume (steps of 0.02 in ln V), and the shape and atoms relaxed, in the same magnetic order, the pressure changes by +1.55 and −1.40 GPa, which is a bulk modulus of 73.6 GPa. Each 1% of volume changes a by 0.34% and c by 0.33%.", "The integral of the spin density's size, which is 0.17 μB per atom, changes by −1.34% when squeezed and by +1.28% when stretched, so d ln m/d ln V is 0.65.", "Its elastic constants didn't settle whether the structure is mechanically stable, and these results are for it with its symmetry kept."]}, "run_times": {"this_property": ["r²SCAN relaxation in a fixed cell, 5 runs (14 atoms, 256 k-points, spin-polarised): from 63 s (1 step) to 3.8 min (3 steps) on 16 vCPUs (Intel Xeon), summing to 12 min."]}}